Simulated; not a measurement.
{"guest": "N", "face": "hexagonal MoSi₂(10-11)", "about": "N on the face and between the atoms under it. That bears on whether it gathers at the face of a growing film of MoSi2, or is buried in it. The face was cut from the crystal with a = 4.61, c = 6.60 Å, with Si outermost.", "coverage": "1 N atom in the cell, or 1.4 on each nm²", "method": "Plane-wave PAW DFT in VASP 6.6.1, with its usual datasets at 450 eV. rev-vdW-DF2 made the structures, from the proposals of the learned potential PET-MAD. RPBE, BEEF-vdW and r²SCAN+rVV10 are single points on those, with all lengths scaled to each one's own lattice. The face is an ideal one, in a small cell with no other defect, and energies are electronic unless they say otherwise. The slab is Mo18Si40, 10.2 Å thick with its lowest 18 atoms held, in a cell of 0.71 nm² by 23.8 Å. Its k-mesh is 3×3 for structures and 4×4 shifted for energies, which are extrapolated from a Gaussian smearing of 0.2 eV, and have a dipole correction. The slab's runs have no spin, and each state was tested for a magnet from one start in rev-vdW-DF2. Against rev-vdW-DF2's, lengths are +0.5% in RPBE, +0.0% in BEEF-vdW, -0.5% in r²SCAN+rVV10. A depth is measured from the surface that a ball of radius 4 Å traces as it rolls over the film's nuclei. An atom is on the face where that is negative, shallow down to 2.15 Å, and deep from there to 4.3 Å.", "search": "PET-MAD relaxed 224 starts of the atom, on the face and under it, and found 71 minima that leave the other atoms on their sites. DFT relaxed the lowest few of each zone. A zone's state is the lowest that ended there. Any structure in which whole planes of the film had slid was set aside, even if lower, since these values are for the unfaulted film. PET-MAD then tried 96 bands between near minima, and 48 pushes of the atom. A top is the highest saddle that DFT converged on the lowest route that was found between two states, and was followed down on both sides. A route may begin at any site on the face whose depth is less than −0.8 Å, since moves along the face are taken to be easier. A lower state or route may exist, and a hop this near the face needn't have the bulk's barrier. Last, as a test, each buried state with a film atom over 0.6 Å off its clean site was shaken at random, by about 0.08 Å an atom, and relaxed again. One such shake can miss an unstable state.", "known_errors": ["Our check against measurements, mostly quoted ones, had only lone atoms in pure metals, with no halogen and only two on a lattice site. It added the interstitials' zero-point energies. For the deepest H's energy against the enthalpy of solution in the bulk, in 14 cases (H), rev-vdW-DF2 was off by a mean 0.11 eV (24% of their mean size), and by 21% in the changes between them, which met our mark. The first figure is 42% in RPBE, 52% in BEEF-vdW and 23% in r²SCAN+rVV10. For the face's state against the deepest, beside the enthalpy of segregation, in 15 cases (C, S, Si and H), rev-vdW-DF2 was off by a mean 0.29 eV (23% of their mean size), and by 56% in the changes between them, which missed our mark. The first figure is 25% in RPBE, 25% in BEEF-vdW and 30% in r²SCAN+rVV10. Those on a lattice site were off by 0.70 eV (50%) and 0.75 eV (79%), against measurements that we had marked beforehand as weak.", "For the barriers against measured ones, most of which are of diffusion in the bulk and were set beside the inner hop's, in 15 cases (C, H, N and O), rev-vdW-DF2 was off by a mean 0.24 eV (18% of their mean size), and by 34% in the changes between them, which missed our mark. The first figure is 17% in RPBE, 19% in BEEF-vdW and 19% in r²SCAN+rVV10.", "In random samples, the differences between a case's states and tops moved by a mean 0.01 eV (1% of their mean size) and at most 0.10 eV, in 174 cases, with two more k-points each way in rev-vdW-DF2. Lone atoms' formation energies then moved by a mean 0.01 eV (1% of their mean size) and at most 0.14 eV, in 171 cases. The Bader charges' grid wasn't tested.", "Our DFT code, a second code with its own datasets, differed on the energies between states and tops by a mean 0.02 eV (1% of their mean size) and at most 0.14 eV, in 122 cases, and in r²SCAN+rVV10 by a mean 0.02 eV (1% of their mean size) and at most 0.15 eV, in 122 cases. It didn't repeat the formation energies.", "On lattice sites, a larger slab moved those differences in rev-vdW-DF2 by a mean 0.11 eV (13% of their mean size) and at most 0.53 eV, in 18 cases, and the formation energies by a mean 0.09 eV (5% of their mean size) and at most 0.59 eV, in 20 cases.", "Between the atoms, a larger slab moved those differences in rev-vdW-DF2 by a mean 0.08 eV (4% of their mean size) and at most 0.37 eV, in 9 cases, and the formation energies by a mean 0.05 eV (4% of their mean size) and at most 0.20 eV, in 9 cases.", "With three times the starts, on the same potential, 1 of 119 states and 1 of 15 tops were new or over 0.05 eV lower."], "states": {"on the face": {"formation_energy_eV": {"from": "NH3 less 3/2 H2, in the gas", "rev-vdW-DF2": 0.33, "RPBE": 0.72, "BEEF-vdW": 0.45, "r²SCAN+rVV10": 0.45, "range": "0.39 eV, 80% of their mean size", "signs": "agree"}, "in_rev-vdW-DF2": {"depth_Å": -1.13, "height_over_the_clean_face's_outermost_atoms_Å": 0.44, "nearest_neighbours_Å": {"Si": [1.77, 1.78], "Mo": [2.11]}, "bader_charge_e": -1.86, "largest_move_of_a_film_atom_Å": 0.3, "strain_energy_of_the_film_without_its_guests_on_the_structures_mesh_eV": 0.35, "wavenumbers_cm-1": "383 481 660", "it_and_its_neighbours_Å": "N 0.00 0.00 0.44; Si -1.47 0.94 0.16; Si 1.46 0.49 -0.45; Mo -0.26 -1.31 -1.20"}}, "shallow": {"formation_energy_eV": {"from": "NH3 less 3/2 H2, in the gas", "rev-vdW-DF2": 1.35, "RPBE": 1.91, "BEEF-vdW": 1.59, "r²SCAN+rVV10": 1.61, "range": "0.56 eV, 35% of their mean size", "signs": "agree"}, "energy_over_that_on_the_face_eV": {"rev-vdW-DF2": 1.03, "RPBE": 1.2, "BEEF-vdW": 1.15, "r²SCAN+rVV10": 1.16, "range": "0.17 eV, 15% of their mean size", "signs": "agree"}, "in_rev-vdW-DF2": {"depth_Å": 0.44, "height_over_the_clean_face's_outermost_atoms_Å": -0.75, "nearest_neighbours_Å": {"Si": [1.81, 1.89], "Mo": [2.13]}, "bader_charge_e": -1.82, "largest_move_of_a_film_atom_Å": 1.07, "strain_energy_of_the_film_without_its_guests_on_the_structures_mesh_eV": 1.25, "wavenumbers_cm-1": "379 449 608", "it_and_its_neighbours_Å": "N 0.00 0.00 -0.75; Si -0.29 -0.86 0.81; Si 1.19 0.30 -2.19; Mo -1.38 -0.44 -2.31"}}, "deep": {"formation_energy_eV": {"from": "NH3 less 3/2 H2, in the gas", "rev-vdW-DF2": 2.67, "RPBE": 3.29, "BEEF-vdW": 3.05, "r²SCAN+rVV10": 2.98, "range": "0.62 eV, 21% of their mean size", "signs": "agree"}, "energy_over_that_on_the_face_eV": {"rev-vdW-DF2": 2.34, "RPBE": 2.57, "BEEF-vdW": 2.6, "r²SCAN+rVV10": 2.53, "range": "0.26 eV, 10% of their mean size", "signs": "agree"}, "in_rev-vdW-DF2": {"depth_Å": 2.69, "height_over_the_clean_face's_outermost_atoms_Å": -3.51, "nearest_neighbours_Å": {"Si": [1.74, 1.77], "Mo": [2.02]}, "bader_charge_e": -1.93, "largest_move_of_a_film_atom_Å": 0.65, "strain_energy_of_the_film_without_its_guests_on_the_structures_mesh_eV": 1.63, "wavenumbers_cm-1": "425 633 774", "it_and_its_neighbours_Å": "N 0.00 0.00 -3.51; Si 0.50 -0.94 -2.13; Si 0.43 1.63 -4.04; Mo -1.64 -0.31 -4.64"}}}, "barriers": {"rates": "By transition-state theory for one atom, at kT/h over the highest in free energy of the top and the two states, with no tunnelling or count of equivalent paths. Only that atom vibrates, harmonically and as in rev-vdW-DF2, with modes under 50 cm⁻¹ raised to that. At a top it has the two modes across its own motion.", "°C": [200, 300, 400], "from the face to the shallow state": {"route": "PET-MAD's route has 2 saddles, of which DFT tried the highest 2.", "inward": {"barrier_eV": {"rev-vdW-DF2": 1.2, "RPBE": 1.32, "BEEF-vdW": 1.29, "r²SCAN+rVV10": 1.31, "range": "0.12 eV, 9% of their mean size"}, "rev-vdW-DF2_zero_point_change_to_the_top_eV": -0.03, "rev-vdW-DF2_prefactor_at_300_°C_per_s": "8.3e+12", "log10_rate_constant_per_s": {"rev-vdW-DF2": [0.4, 2.7, 4.2], "RPBE": [-0.8, 1.6, 3.3], "BEEF-vdW": [-0.5, 1.9, 3.5], "r²SCAN+rVV10": [-0.8, 1.6, 3.4], "range": [1.2, 1.1, 0.9]}}, "outward": {"barrier_eV": {"rev-vdW-DF2": 0.17, "RPBE": 0.12, "BEEF-vdW": 0.14, "r²SCAN+rVV10": 0.16, "range": "0.05 eV, 34% of their mean size"}, "rev-vdW-DF2_zero_point_change_to_the_top_eV": -0.03, "rev-vdW-DF2_prefactor_at_300_°C_per_s": "7.7e+12", "log10_rate_constant_per_s": {"rev-vdW-DF2": [11.3, 11.6, 11.8], "RPBE": [11.8, 12.0, 12.2], "BEEF-vdW": [11.6, 11.8, 12.0], "r²SCAN+rVV10": [11.5, 11.7, 11.9], "range": [0.5, 0.4, 0.4]}}, "top_in_rev-vdW-DF2": {"depth_Å": -0.05, "height_over_the_clean_face's_outermost_atoms_Å": -0.67, "nearest_neighbours_Å": {"Si": [1.77, 1.95], "Mo": [2.13, 2.17]}, "bader_charge_e": -1.75, "largest_move_of_a_film_atom_Å": 1.01, "strain_energy_of_the_film_without_its_guests_on_the_structures_mesh_eV": 0.89, "wavenumbers_cm-1": "416 601", "it_and_its_neighbours_Å": "N 0.00 0.00 -0.67; Si -0.45 -1.26 0.49; Si 1.23 0.04 -2.17; Mo -0.25 2.03 -1.25; Mo -1.32 -0.69 -2.24"}, "minima_on_its_two_sides_in_rev-vdW-DF2": {"outer": {"is": "on the face", "depth_Å": -0.35, "eV_against_the_top_on_the_structures_mesh": -0.23}, "inner": {"is": "shallow", "depth_Å": 0.43, "eV_against_the_top_on_the_structures_mesh": -0.14}}}, "from the shallow state to the deep state": "Unknown, which doesn't show that it's high. The search with the potential found no route."}, "run_times": ["rev-vdW-DF2 single points on a crystal at several volumes in VASP (9 atoms): 502 s on 16 vCPUs (Intel Xeon).", "RPBE single points on a crystal at several volumes in VASP (9 atoms): 166 s on 16 vCPUs (Intel Xeon).", "BEEF-vdW single points on a crystal at several volumes in VASP (9 atoms): 733 s on 16 vCPUs (AMD EPYC).", "r²SCAN+rVV10 single points on a crystal at several volumes in VASP (9 atoms): 584 s on 16 vCPUs (AMD EPYC).", "a search with the learned potential PET-MAD, 5 runs (58 to 59 atoms): 14 to 2,717 s each on 16 vCPUs (AMD EPYC, Intel Xeon).", "rev-vdW-DF2 relaxation of a slab in VASP, with the learned potential PET-MAD choosing the steps, 16 runs (58 to 59 atoms): 325 to 1,126 s each on 16 vCPUs (AMD EPYC, Intel Xeon).", "rev-vdW-DF2 single point on a slab in VASP, with Bader's charges by critic2, 11 runs (58 to 59 atoms): 381 to 1,152 s each on 16 vCPUs (AMD EPYC, Intel Xeon).", "RPBE, BEEF-vdW and r²SCAN+rVV10 single points on a slab in VASP, 5 runs (58 to 59 atoms): 1,697 to 2,658 s each on 16 vCPUs (AMD EPYC).", "rev-vdW-DF2 test for spin in VASP (58 atoms): 1,044 s on 16 vCPUs (AMD EPYC).", "rev-vdW-DF2 test for spin, force constants of a guest, and single point without it in VASP, 4 runs (59 atoms): 1,794 to 3,950 s each on 16 vCPUs (AMD EPYC, Intel Xeon).", "rev-vdW-DF2 search for a saddle in VASP, with the learned potential PET-MAD choosing the steps, 2 runs (59 atoms): 1,059 to 1,428 s each on 16 vCPUs (Intel Xeon).", "rev-vdW-DF2 relaxations from a saddle's two sides in VASP, with the learned potential PET-MAD choosing the steps (59 atoms): 1,273 s on 16 vCPUs (Intel Xeon).", "rev-vdW-DF2 relaxation of a molecule, and its single points in four functionals, in VASP, 2 runs (2 to 4 atoms): 132 to 197 s each on 16 vCPUs (AMD EPYC, Intel Xeon)."]}